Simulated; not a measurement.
{"formula": "ThFe3", "space_group": "R-3m", "property": "magnetic ground state among collinear orders", "method": {"name": "r²SCAN", "program": "dft", "known_error": "On metals of V to Ni other than oxides and halides in our tests, it told rightly whether a magnet has a net moment or is an antiferromagnet in 82 of 96, made strong magnets' net moments 14% too large on average, and gave moments to 13 of 22 that have no magnetic order. Its competing phases and elements may have used any of our builds. Put on one zero, their energies agreed within 0.13 meV per atom in nine of ten, but about one magnetic run in fifty ended in another state."}, "notes": ["The moments are spins alone, and a site's is that within a sphere whose radius is about 0.4 of its atom's shortest bond.", "A label such as Th1 counts that element's sites, in the structure's order.", "The values with spin–orbit coupling rest on a further run, with no atom moved and the spins started along c. All the others leave it out.", "Moments that are too large can reverse the polarisation's sign, as they do in iron.", "r²SCAN puts the magnetic metals Cr, Fe and Co too low in energy beside many of their compounds, so one that has been made can seem unstable, most of all where that element is among its competing phases.", "In our tests r²SCAN made most magnetic metals' net moments too large, a few by over half. A weak moment can be several times too large, and even a large one may not be real."], "caution": "Some of these results are doubtful; see the notes after them.", "values": {"magnetic_order": "ferromagnetic", "kind_of_order_is_decided_in_this_method": true, "net_moment_μB_per_formula_unit": 6.52, "magnetisation_T": 1.16, "site_moments_μB": {"Th1": -0.42, "Th2": -0.48, "Fe1": 2.54, "Fe2": 2.75, "Fe3": 2.62}, "spin_polarisation_at_fermi_level_percent": -45, "with_spin_orbit": {"sizes_of_spin_moments_μB": {"Th": 0.44, "Fe": {"from": 2.53, "to": 2.74}}, "net_spin_moment_μB_per_formula_unit": 6.54}, "without_it_on_the_same_k_points": {"sizes_of_spin_moments_μB": {"Th": 0.46, "Fe": {"from": 2.54, "to": 2.75}}, "net_spin_moment_μB_per_formula_unit": 6.49}, "list_of_orders": [{"order": "parallel spins", "energy_meV_per_magnetic_atom": 0}, {"order": "spins opposed in none of the Fe2–Fe3 pairs at 2.52 Å, none at 2.54 Å and half of the Fe1–Fe3 pairs at 2.62 Å", "energy_meV_per_magnetic_atom": 29}, {"order": "spins opposed in all of the Fe2–Fe3 pairs at 2.52 Å, none at 2.54 Å and none of the Fe1–Fe3 pairs at 2.62 Å", "energy_meV_per_magnetic_atom": 104}]}, "measured": ["Measured: saturation moment per atom 1.03 μB (PuNi3 type, 0 K)."], "structure": {"cell": {"a": 5.192, "c": 25.24}, "sites": [["Th", "3a", 0, 0, 0], ["Th", "6c", 0, 0, 0.1415], ["Fe", "3b", 0, 0, 0.5], ["Fe", "6c", 0, 0, 0.3323], ["Fe", "18h", 0.1644, 0.8356, 0.4141]], "relaxed_in": "r²SCAN", "starting_structure": "a calculated one from the Materials Project"}, "ground_state": {"method": "r²SCAN", "program": "dft", "energy_above_hull_meV_per_atom": 54}, "notes_on_the_results": {"notes": ["By their coarse meshes of k-points, the list's energies can be several meV off.", "The polarisation is averaged over about 0.1 eV, and is negative since it favours the minority spin.", "The opposed moments on Th are too small to count in the order's name, and over 0.5 μB they would make it ferrimagnetic.", "This is the lowest state found from 15 collinear starts. The list's distances and energies, per Fe, are from rougher runs with fewer k-points, on the structure relaxed from parallel spins. With the two compared states relaxed and with the full k-points, the best other state lies 19.8 meV per Fe higher. The list leaves out further states, from +106 up.", "The best other state, which lay at +29 meV per Fe in the rougher runs, has relaxed into a structure that differs from the ground state's by a strain of up to 1.3% and shifts of up to 0.11 Å. A start with parallel spins that is relaxed from there reaches no clearly lower form."]}}